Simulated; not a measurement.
{"formula": "KYb(CO3)2", "space_group": "C2/c", "property": "orbital make-up of the electronic states", "method": {"name": "r²SCAN, with Löwdin's projections of the states", "program": "our DFT code", "known_error": "In our tests on 61 crystals, our DFT code and VASP agreed within 0.05 eV on a centre and 1 point on a share nine times in ten, but another choice of orbitals often changes a share by 10 to 60% of itself, and typically moves a centre by 0.1 eV, or by 0.3 for an early metal's d and 0.7 for a metal's p."}, "notes": ["Our DFT code projects the states on free atoms' orbitals, made orthogonal by Löwdin's method, and our own script averages over energy, so counts and shares are approximate.", "A shell's centre is the mean energy of the middle 80% of its filled states, over all its element's atoms, and its marks are the means around their 10% and 90% points. Its count includes its share of the bonds, so a formally empty shell has one too.", "What a shell has below the lowest energy that is counted, as in the 2s bands of N, O and F, is left out, so its count can be short.", "Energies are from the valence-band top, and states are counted down to −12 eV, or −17 for K 3p. A shell may have gaps between its marks, so its centre is a mean and needn't be a level. Weight in a distant band can pull a mark far out, and the centre too.", "The shares of the highest filled and the lowest empty state are means over any states that are degenerate with them. Those within 0.3 eV can differ, since a flatter band nearby can outweigh that state.", "The rest of the states lies in shells that aren't named, such as most elements' outer s, or in no orbital, as between the atoms. Most metals' empty p shells aren't projected on, so their neighbours' counts and shares take in part of that weight.", "The d shell of Yb is wide enough to take in part of the neighbours' states, so its weight in the filled states can be too high.", "These states are calculated without spin–orbit coupling, which would split Yb 4f.", "The remaining notes are on the crystal's structure and ground state.", "r²SCAN binds trivalent Yb too weakly, by about 0.6 eV for each Yb atom beyond its usual error, and divalent YbCl₂ by 0.4, in our tests against measurement. It also puts Yb's filled 4f levels too high, which narrows the gap of a compound of divalent Yb or closes it.", "Beside the open 4f shell of trivalent Ce, Eu or Yb, the gap in r²SCAN usually opens at the 4f levels, and was 4 to 8 times too narrow in our tests on five oxides.", "r²SCAN can choose the wrong magnetic order, or give one to a crystal that really has none."], "caution": "The crystal's structure or ground state is in some doubt; see the notes after the results.", "values": {"filled_shells": {"K 3p": {"electrons_per_atom": 6.0, "centre_eV": -11.53, "lower_mark_eV": -11.6, "upper_mark_eV": -11.4}, "Yb 5d": {"electrons_per_atom": 1.2, "centre_eV": -4.59, "lower_mark_eV": -8.1, "upper_mark_eV": -1.4}, "Yb 4f": {"electrons_per_atom": 13.1, "centre_eV": -1.59, "lower_mark_eV": -2.6, "upper_mark_eV": -0.6}, "C 2p": {"electrons_per_atom": 1.4, "centre_eV": -6.15, "lower_mark_eV": -6.8, "upper_mark_eV": -5.4}, "O 2p": {"electrons_per_atom": 4.8, "centre_eV": -3.32, "lower_mark_eV": -7.3, "upper_mark_eV": -0.9}}, "shares_within_0.3_eV_of_the_valence_band_top_percent": {"O 2p": 76, "Yb 4f": 22, "Yb 5d": 1, "the rest": 1}, "shares_within_0.3_eV_of_the_conduction_band_bottom_percent": {"Yb 4f": 89, "O 2p": 10, "the rest": 1}, "shares_of_the_highest_filled_state_percent": {"O 2p": 73, "Yb 4f": 25, "Yb 5d": 1, "the rest": 1}, "shares_of_the_lowest_empty_state_percent": {"Yb 4f": 94, "O 2p": 5, "the rest": 1}, "other_spins_edge_below_the_valence_band_top_eV": 0.18, "other_spins_edge_above_the_conduction_band_bottom_eV": 4.51, "top_and_bottom_have_opposite_spins": false}, "structure": {"cell": {"a": 8.372, "b": 9.444, "c": 6.835, "beta": 110.31}, "sites": [["K", "4e", 0, 0.1235, 0.25], ["Yb", "4e", 0, 0.5926, 0.25], ["C", "8f", 0.232, 0.3763, 0.2538], ["O", "8f", 0.0836, 0.3836, 0.104], ["O", "8f", 0.1727, 0.2302, 0.727], ["O", "8f", 0.2309, 0.0196, 0.6184]], "relaxed_in": "r²SCAN", "starting_structure": "a calculated one from the Materials Project"}, "ground_state": {"method": "r²SCAN", "program": "our DFT code", "energy_above_hull_meV_per_atom": 0, "magnetic_order": "ferromagnetic", "kind_of_order_is_decided_in_this_method": false}, "notes_on_the_results": {"notes": ["The highest energy at which K 3p holds most of the states is −11.40 eV, and the next band begins 2.45 eV above that.", "The remaining notes are on the crystal's structure and ground state.", "The magnetic order is undecided, since the lowest states are too close to rank with confidence."]}, "run_times": {"this_property": ["Our DFT code, r²SCAN single point with density of states (20 atoms, 5×5×5 k-mesh, 9×9×9 k-mesh for the density of states, spin-polarised): 96 s on 16 vCPUs (AMD EPYC)."]}}